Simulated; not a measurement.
{"formula": "CeSi2P6", "space_group": "Cmc2_1", "property": "surface energy and band edges", "of": {"face": "(1 1 0)", "terminations": ["2 P, with SiP2 at 0.24 Å beneath it as cut", "P, with 2 P at 0.42 Å, CeSiP at 0.75 Å, SiP at 1.07 Å, P at 1.36 Å, Ce at 1.47 Å and P at 1.56 Å beneath it as cut"]}, "method": {"name": "r²SCAN on a slab", "program": "dft", "known_error": "We haven't tested such a face's values against measurement."}, "notes": ["The slab was started in the crystal's magnetic order, and no other was tried at the face.", "Its f electrons can settle in other orbitals than the crystal's, which isn't checked directly. In our tests that moved a metal's surface energy by about 0.1 J/m², and made an oxide's far too high.", "The surface stress is rough: in our test on one face of a metal, it went from 0.8 to 1.9 N/m with the mesh and the thickness.", "The moments are sizes, for each element's outermost atoms, however deep those lie. Each is within a sphere whose radius is about 0.4 of its atom's shortest bond, so a change in that bond at the face changes the value by that alone.", "The slab's two sides differ, so its energy and stress are their means, and any pair of numbers is in the order of the terminations.", "The slab's atoms weren't shaken in DFT, so any distortion that orders the orbitals at the face may have been missed. In our tests with a U on six faces whose ions have a choice of orbitals, shaking lowered two surface energies, by 12 and 23%.", "The slab is bare and stoichiometric. A learned potential (PET-OMat) chose its cut and starting positions, from which r²SCAN relaxed it, with its middle held. A reconstruction may have been missed.", "The remaining notes are on the crystal's structure and ground state.", "r²SCAN leaves the 4f electron of trivalent Ce at the Fermi level, which can make an insulator a metal. A partly filled 4f shell has several states in r²SCAN, and a calculation can end in one that is up to 0.1 eV per atom above the lowest.", "In our tests on intermetallic compounds and pnictides of trivalent Ce, HSE06 narrowed the gap in over a third, and widened it in most others. So the gap in r²SCAN can be too wide as well as too narrow.", "r²SCAN can choose the wrong magnetic order, or give one to a crystal that really has none."], "caution": "Some of these results are doubtful; see the notes after them.", "structure": {"cell": {"a": 10.159, "b": 28.215, "c": 10.396}, "sites": [["Ce", "4a", 0, 0.041, 0], ["Ce", "4a", 0, 0.2342, 0.4614], ["Ce", "4a", 0, 0.3098, 0.9803], ["Ce", "4a", 0, 0.4191, 0.5747], ["Si", "8b", 0.1605, 0.0807, 0.3982], ["Si", "8b", 0.1705, 0.4338, 0.2171], ["Si", "8b", 0.171, 0.1783, 0.191], ["Si", "8b", 0.1771, 0.1649, 0.857], ["P", "4a", 0, 0.0427, 0.2966], ["P", "4a", 0, 0.0773, 0.7201], ["P", "4a", 0, 0.1558, 0.7226], ["P", "4a", 0, 0.2271, 0.1747], ["P", "4a", 0, 0.3186, 0.7003], ["P", "4a", 0, 0.3454, 0.3685], ["P", "4a", 0, 0.4249, 0.9371], ["P", "4a", 0, 0.4689, 0.1131], ["P", "8b", 0.1532, 0.0472, 0.5971], ["P", "8b", 0.1547, 0.3544, 0.2224], ["P", "8b", 0.1598, 0.4576, 0.8228], ["P", "8b", 0.1641, 0.2674, 0.6895], ["P", "8b", 0.1996, 0.4709, 0.4034], ["P", "8b", 0.2022, 0.1565, 0.3985], ["P", "8b", 0.2045, 0.1225, 0.0391], ["P", "8b", 0.2065, 0.242, 0.8866]], "relaxed_in": "r²SCAN", "starting_structure": "a calculated one from the Open Quantum Materials Database", "slab": {"atoms": 144, "thickness_A": 19.1, "surface_cell": {"a": 10.4, "b": 14.99, "gamma": 90.0}}}, "values": {"mean_surface_energy_J_per_m2": 0.91, "ionisation_energy_eV": null, "electron_affinity_eV": null, "work_function_eV": [4.86, 5.04], "mean_tensile_surface_stress_averaged_over_directions_N_per_m": 1.3, "outer_atoms_move_out_from_slab_middle_A": [{"P": 0.16}, {"P": -0.17}], "moment_within_spheres_of_topmost_atoms_μB": [{"Ce": 0.99}, {"Ce": 0.89}], "their_moment_within_spheres_in_the_crystal_μB": [{"Ce": 0.99}, {"Ce": 0.97}]}, "ground_state": {"method": "r²SCAN", "program": "dft", "energy_above_hull_meV_per_atom": 0, "magnetic_order": "ferromagnetic", "kind_of_order_is_decided_in_this_method": false}, "notes_on_the_results": {"notes": ["Those differ slightly, which adds to the error of any difference between the runs, and can by itself fail a check.", "Relaxing forms new P–P bonds of 2.20 Å in place of severed ones.", "The slab has next to no gap. That may be because its faces have states of their own or charge passes between them, but also because its d or f electrons have filled other orbitals than in the crystal, so all its values are doubtful.", "A thicker slab gave no result, so no band edges are given, and its other values are from one thin slab alone. A run needed more time or memory than it was given.", "The cut breaks 6.4 Ce–P (3.00 to 3.28 Å), 3.8 Si–P (2.22 to 2.29 Å) and 1.9 P–P (2.19 to 2.21 Å) bonds per nm², for the two new faces together.", "Another cut of this face gives 0.93 J/m², as the mean of its two sides.", "The remaining notes are on the crystal's structure and ground state.", "The magnetic order is undecided, since the lowest states are too close to rank with confidence."]}, "run_times": {"this_property": ["The learned potential PET-OMat, first guess at the structure, which DFT may not use (72 atoms): 16 s on 4 vCPUs (AMD EPYC).", "The learned potential PET-OMat, screening and relaxations of candidate slabs, 5 runs: from 12 s (at most 96 atoms) to 7.2 min (at most 200 atoms, 6 faces) on 16 vCPUs (AMD EPYC), summing to 14 min.", "r²SCAN relaxation in a fixed cell, with its SCF unconverged (72 atoms, 9 k-points, spin-polarised, cell with vacuum): 19 min on 16 vCPUs (Intel Xeon).", "r²SCAN relaxation in a fixed cell, with its SCF unconverged, 2 runs (216 atoms, 6 k-points, spin-polarised, cell with vacuum): 3.8 to 11 h each on 32 vCPUs.", "r²SCAN relaxation in a fixed cell (72 atoms, 9 k-points, spin-polarised, cell with vacuum, 10 steps): 2.4 h on 32 vCPUs (Intel Xeon).", "r²SCAN single point, 5 runs (spin-polarised): from 48 min (72 atoms, 9 k-points, cell with vacuum) to 7.3 h (144 atoms, 9 k-points, cell with vacuum) on 32 vCPUs (Intel Xeon), summing to 15 h.", "r²SCAN single point (72 atoms, 3×3×3 k-mesh, spin-polarised): 41 min on 16 vCPUs (Intel Xeon).", "r²SCAN single point, with its SCF unconverged, 6 runs (spin-polarised): from 78 min (144 atoms, 9 k-points, cell with vacuum) to 5.0 h (144 atoms, 36 k-points, cell with vacuum) on 32 vCPUs (Intel Xeon), summing to 16 h.", "r²SCAN single point, with its SCF unconverged, 2 runs (72 atoms, spin-polarised): 42 min (36 k-points) and 42 min (24 k-points) on 16 vCPUs (Intel Xeon).", "r²SCAN single point, out of memory, 3 runs (spin-polarised): from 3 s (144 atoms, 36 k-points, cell with vacuum) to 4 s (72 atoms, 168 k-points) on 32 vCPUs (Intel Xeon), summing to 10 s.", "r²SCAN single point, out of memory (216 atoms, 24 k-points, spin-polarised, cell with vacuum): 26 s on 16 vCPUs (Intel Xeon).", "r²SCAN single point, 5 runs (spin-polarised, cell with vacuum): from 36 min (144 atoms, 24 k-points) to 3.7 h (216 atoms, 24 k-points) on 32 vCPUs (Intel Xeon), summing to 7.9 h.", "r²SCAN single point (144 atoms, 6 k-points, spin-polarised, cell with vacuum): 33 min on 16 vCPUs (Intel Xeon).", "r²SCAN relaxation in a fixed cell (144 atoms, 6 k-points, spin-polarised, cell with vacuum, 17 steps): 89 min on 16 vCPUs (Intel Xeon).", "r²SCAN relaxation in a fixed cell, 3 runs (spin-polarised, cell with vacuum): from 16 min (144 atoms, 6 k-points, 8 steps) to 84 min (216 atoms, 12 k-points, 9 steps) on 32 vCPUs (Intel Xeon), summing to 2.0 h.", "r²SCAN relaxation in a fixed cell, out of memory (216 atoms, 6 k-points, spin-polarised, cell with vacuum): 7 s on 32 vCPUs (Intel Xeon).", "r²SCAN single point with band energies, 2 runs (72 atoms, bands at 1 k-point, spin-polarised): 37 min (6 k-points) and 38 min (15 k-points) on 16 vCPUs (Intel Xeon).", "HSE06 single point with band energies, with its SCF unconverged (72 atoms, 6 k-points, bands at 2 k-points, spin-polarised): 7.2 min on 32 vCPUs (AMD EPYC).", "HSE06 single point with band energies, 2 runs (72 atoms, 6 k-points, bands at 2 k-points, spin-polarised): 98 min to 2.4 h each on 32 vCPUs (AMD EPYC).", "PBEsol+U single point, 2 runs (72 atoms, 4 k-points, spin-polarised): 48 s to 9.6 min each on 16 vCPUs (AMD EPYC).", "PBEsol+U search for the lowest filling of the orbitals (72 atoms, 4 k-points, spin-polarised, light settings): 4.5 min on 16 vCPUs (AMD EPYC).", "Together these used 2064 vCPU-hours.", "These runs were for 5 cuts of its faces together."]}}